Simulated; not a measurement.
{"formula": "Ca2IrGa7", "space_group": "P-4m2", "property": "plasma frequency and Fermi velocity", "method": {"name": "r²SCAN", "program": "The DFT code and BoltzTraP2 26.3.1", "known_error": "In our tests on 28 metals, its plasma frequencies missed the measured ones by 13% in the median and were mostly too high, most of all in the magnets Fe and FeSn, at 1.7 and 2.6 times the measured."}, "notes": ["BoltzTraP2 interpolated the bands from 693 irreducible k-points. The sums over the Fermi surface are at 300 K, without spin–orbit coupling. The plasma frequency is Drude's, unscreened. All electrons are taken to have one mean free path λ, which isn't calculated. Correlations that make electrons heavier are left out."], "structure": {"cell": {"a": 4.143, "c": 11}, "sites": [["Ca", "2g", 0, 0.5, 0.2406], ["Ir", "1a", 0, 0, 0], ["Ga", "1b", 0.5, 0.5, 0], ["Ga", "1c", 0.5, 0.5, 0.5], ["Ga", "1d", 0, 0, 0.5], ["Ga", "2g", 0, 0.5, 0.6411], ["Ga", "2g", 0, 0.5, 0.8676]], "relaxed_in": "r²SCAN", "starting_structure": "a calculated one from the Alexandria database"}, "values": {"plasma_frequency_eV": 4.7, "rms_fermi_velocity_1e5_m_per_s": 6.74, "resistivity_times_mean_free_path_1e-16_ohm_m2": 16.1, "lowest_plasma_frequency_eV": 2.6, "highest_plasma_frequency_eV": 5.46, "resistivity_times_mean_free_path_along_best_axis_1e-16_ohm_m2": 12.1, "resistivity_times_mean_free_path_along_worst_axis_1e-16_ohm_m2": 45.2}, "ground_state": {"method": "r²SCAN", "program": "dft", "energy_above_hull_meV_per_atom": 94, "magnetic_order": "none"}, "notes_on_the_results": {"notes": ["The plasma frequency is 5.46 eV in the ab plane and 2.60 along c, with a root mean square of 4.70. On their own k-mesh, these sums have 0.35 states per eV and atom at the Fermi level.", "The resistivity times λ is 12.1 × 10⁻¹⁶ Ω m² in the ab plane and 45.2 along c, with a harmonic mean of 16.1."]}, "run_times": {"this_property": ["r²SCAN single point with band energies (10 atoms, 256 k-points, bands at 50 k-points): 34 s on 4 vCPUs (Intel Xeon).", "r²SCAN single point with band energies, 6 runs (10 atoms, 256 k-points): from 15 s (bands at 276 k-points) to 36 s (bands at 320 k-points) on 16 vCPUs, summing to 2.4 min.", "BoltzTraP2, band interpolation and Boltzmann transport, 4 runs (10 atoms, 5 bands): from 5 s (50 irreducible k-points) to 7 s (693 irreducible k-points) on 4 vCPUs (AMD EPYC), summing to 25 s.", "Together these used 42 vCPU-minutes."]}}